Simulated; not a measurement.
{"formula": "Ba5Au2O8", "space_group": "I4/mmm", "property": "phonon spectrum", "method": {"name": "harmonic phonons by finite displacements in r²SCAN", "program": "The DFT code for the forces and phonopy 4.13 for the interpolation, with our own scripts for the force constants and sums", "known_error": "In our tests of r²SCAN on insulators without moments, the highest optical frequency at Γ, without any longitudinal shift, was typically 1.3% from the measured one (91 crystals) and the entropy at 298 K 1.2% (62), with nine in ten within about 6 and 4%, but one soft polar mode was 30% too low."}, "notes": ["The force constants are from frozen waves at 4 distinct wavevectors, on a superlattice that is at least 14 Å across.", "The LO–TO splitting is from Born charges and ε∞ found by perturbation theory with r²SCAN.", "The optical frequencies at Γ are without the shift of the longitudinal modes.", "The sums over the modes are given whether or not the crystal survives to each temperature, and leave out anharmonicity and thermal expansion.", "An instability between the calculated wavevectors could be missed, as could a weak one to a uniform strain.", "The Debye temperature is that of a Debye spectrum with the same mean frequency, and can lie far from the usual one, which rests on the sound waves.", "The dispersion's lines are in the reciprocal axes of the conventional cell, and run from Γ up to the wave that doubles the primitive cell. A point with * is interpolated, which is least sure for the lowest branches, and can make a real mode imaginary. At ζ = 0 the longitudinal modes have their shift for that direction.", "Wavevectors q are in the reciprocal axes of the conventional cell. After ≡ comes the shortest equivalent one.", "The values leave out spin–orbit coupling.", "The remaining notes are on the crystal's structure and ground state.", "In our tests on compounds of Rh, Ir, Pd, Pt or Au with oxygen or a halogen, the gap in r²SCAN was typically 30 to 50% narrower than HSE06's, which may itself be too wide."], "structure": {"cell": {"a": 8.662, "c": 7.01}, "sites": [["Ba", "2a", 0, 0, 0], ["Ba", "8h", 0.2775, 0.2775, 0], ["Au", "4d", 0, 0.5, 0.25], ["O", "16n", 0, 0.2647, 0.2352]], "relaxed_in": "r²SCAN", "starting_structure": "a calculated one, made by putting other elements into a structure from the Materials Project or the Crystallography Open Database and relaxing it with the learned potential PET-OMat"}, "values": {"has_imaginary_modes": false, "highest_frequency_cm-1": 579, "optical_frequencies_at_gamma_cm-1": [61, 63, 66, 68, 68, 73, 89, 99, 100, 100, 119, 119, 124, 124, 140, 140, 143, 143, 216, 216, 232, 243, 259, 268, 312, 312, 312, 314, 315, 315, 325, 325, 332, 424, 480, 480, 481, 481, 486, 507, 520, 558], "highest_longitudinal_frequency_at_gamma_cm-1": 571, "frequencies_at_zone_boundary_cm-1": {"q = (1/2, 1/2, 0)": [35, 37, 39, 44, 58, 59, 82, 85, 92, 92, 93, 106, 106, 116, 122, 129, 134, 139, 140, 142, 148, 195, 205, 234, 236, 256, 266, 278, 309, 318, 319, 324, 326, 334, 352, 387, 405, 450, 461, 495, 497, 505, 528, 546, 579], "q = (1/2, 0, 1/2)": [38, 43, 61, 66, 66, 71, 74, 93, 98, 100, 104, 110, 110, 111, 118, 124, 125, 130, 132, 133, 146, 222, 229, 229, 238, 263, 267, 280, 286, 317, 318, 321, 328, 361, 362, 370, 372, 478, 481, 487, 491, 511, 523, 534, 549], "q = (0, 0, 1) ≡ (1, 0, 0)": [45, 53, 53, 62, 62, 81, 83, 85, 89, 89, 92, 92, 106, 114, 114, 131, 131, 135, 141, 146, 172, 186, 186, 205, 240, 251, 251, 269, 285, 297, 316, 321, 343, 343, 378, 378, 399, 481, 485, 485, 501, 501, 533, 534, 539]}, "dispersion_cm-1": {"(ζ, 0, 0)": {"ζ = 0": [0, 0, 0, 61, 63, 66, 68, 73, 76, 89, 99, 100, 100, 119, 119, 124, 134, 140, 140, 143, 176, 216, 216, 232, 243, 259, 268, 312, 312, 314, 315, 315, 316, 325, 332, 350, 424, 480, 480, 481, 486, 507, 520, 558, 571], "ζ = 1/2*": [34, 42, 49, 58, 62, 68, 76, 79, 87, 91, 97, 98, 107, 108, 118, 119, 129, 137, 143, 152, 163, 199, 200, 232, 236, 257, 277, 278, 285, 312, 315, 319, 330, 336, 369, 372, 403, 468, 483, 485, 489, 503, 529, 548, 566], "ζ = 1": [45, 53, 53, 62, 62, 81, 83, 85, 89, 89, 92, 92, 106, 114, 114, 131, 131, 135, 141, 146, 172, 186, 186, 205, 240, 251, 251, 269, 285, 297, 316, 321, 343, 343, 378, 378, 399, 481, 485, 485, 501, 501, 533, 534, 539]}, "(ζ, ζ, 0)": {"ζ = 0": [0, 0, 0, 61, 63, 66, 68, 73, 76, 89, 99, 100, 100, 119, 119, 124, 134, 140, 140, 143, 176, 216, 216, 232, 243, 259, 268, 312, 312, 314, 315, 315, 316, 325, 332, 350, 424, 480, 480, 481, 486, 507, 520, 558, 571], "ζ = 1/4*": [18, 25, 52, 54, 58, 60, 71, 79, 81, 93, 95, 103, 104, 112, 114, 127, 135, 140, 142, 143, 165, 204, 210, 234, 246, 251, 273, 282, 310, 318, 319, 319, 326, 331, 342, 365, 418, 464, 469, 487, 493, 507, 525, 552, 576], "ζ = 1/2": [35, 37, 39, 44, 58, 59, 82, 85, 92, 92, 93, 106, 106, 116, 122, 129, 134, 139, 140, 142, 148, 195, 205, 234, 236, 256, 266, 278, 309, 318, 319, 324, 326, 334, 352, 387, 405, 450, 461, 495, 497, 505, 528, 546, 579]}, "(0, 0, ζ)": {"ζ = 0": [0, 0, 0, 61, 66, 68, 68, 68, 73, 89, 100, 100, 119, 119, 124, 124, 129, 140, 140, 143, 143, 216, 216, 232, 243, 259, 312, 312, 312, 314, 315, 315, 325, 325, 332, 392, 424, 480, 480, 481, 481, 486, 508, 520, 558], "ζ = 1/2*": [42, 42, 49, 72, 72, 75, 77, 87, 89, 97, 97, 106, 112, 112, 117, 117, 129, 133, 135, 135, 145, 221, 225, 225, 253, 268, 270, 270, 290, 312, 314, 328, 328, 350, 350, 373, 398, 484, 484, 486, 492, 492, 513, 534, 548], "ζ = 1": [45, 53, 53, 62, 62, 81, 83, 85, 89, 89, 92, 92, 106, 114, 114, 131, 131, 135, 141, 146, 172, 186, 186, 205, 240, 251, 251, 269, 285, 297, 316, 321, 343, 343, 378, 378, 399, 481, 485, 485, 501, 501, 533, 534, 539]}}, "density_of_states": {"bin_width_cm-1": 40, "percent_of_modes": [2, 13, 18, 13, 1, 7, 7, 8, 7, 5, 1, 3, 8, 6, 1]}, "mean_frequency_cm-1": 241, "mean_frequency_by_element_cm-1": {"Ba": 101, "Au": 140, "O": 353}, "debye_temperature_of_the_mean_frequency_K": 462, "widest_gap_cm-1": 26, "branch_groups": [{"branches": 21, "range_cm-1": [0, 176], "kinetic_energy_percent": {"Ba": 70, "Au": 25}}, {"branches": 16, "range_cm-1": [186, 424], "kinetic_energy_percent": {"O": 97}}, {"branches": 8, "range_cm-1": [450, 579], "kinetic_energy_percent": {"O": 93}}], "zero_point_energy_meV_per_atom": 44.8, "vibrational_free_energy_meV_per_atom": {"50 K": 44, "100 K": 40, "200 K": 24, "298 K": -3, "600 K": -123, "1000 K": -340}, "vibrational_entropy_J_per_K_mol_atoms": {"50 K": 3.9, "100 K": 10.5, "200 K": 21.4, "298 K": 29.5, "600 K": 45.6, "1000 K": 58.1}, "isochoric_heat_capacity_J_per_K_mol_atoms": {"50 K": 6.7, "100 K": 12.5, "200 K": 18.9, "298 K": 21.6, "600 K": 24.0, "1000 K": 24.6}, "isochoric_specific_heat_at_298_K_J_per_g_K": 0.268, "mean_on_site_force_constant_N_per_m": {"Ba": 100, "Au": 400, "O": 132}, "rms_displacement_along_one_axis_at_298_K_Å": {"Ba": 0.102, "Au": 0.075, "O": 0.096}, "rms_displacement_along_one_axis_at_0_K_Å": {"Ba": 0.039, "Au": 0.03, "O": 0.06}, "rms_displacement_by_axis_at_298_K_Å": {"Ba": {"c": 0.108, "perpendicular to c": 0.098}, "Au": {"c": 0.078, "perpendicular to c": 0.074}, "O": {"c": 0.103, "perpendicular to c": 0.093}}}, "ground_state": {"method": "r²SCAN", "program": "dft", "energy_above_hull_meV_per_atom": 0, "magnetic_order": "none"}, "notes_on_the_results": {"notes": ["The zone's boundary is listed only where a wave doubles the cell. The softest mode there has 45% of its kinetic energy on Ba, 43% on Au and 12% on O, and moves the atoms mostly perpendicular to c. Ba moves furthest."]}, "run_times": {"this_property": ["r²SCAN single point, 37 runs: from 12 s (15 atoms, 128 k-points) to 55 s (30 atoms, 64 k-points) on 16 vCPUs, summing to 17 min.", "r²SCAN DFPT permittivity and Born charges with their ground state (15 atoms, 4×4×4 k-mesh, further k-points of its own for the field's response): 19 s on 16 vCPUs (AMD EPYC).", "phonopy, phonon spectrum and thermal properties from given force constants (15 atoms): 4 s on 4 vCPUs (AMD EPYC).", "phonopy, phonon density of states from given force constants (15 atoms): 3 s on 4 vCPUs (AMD EPYC).", "phonopy, phonon dispersion from given force constants (15 atoms): 2 s on 4 vCPUs (AMD EPYC).", "Together these used 4.6 vCPU-hours."]}}